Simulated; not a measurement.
{"formula": "Ba2CoF6", "space_group": "I4/mmm", "property": "Bader charges", "method": {"name": "r²SCAN+U (U = 2.3 eV on Co), with Bader's analysis of the density", "program": "our DFT code", "known_error": "In our tests on over 100 crystals, our DFT code's and VASP's mean charges of an element differed by 0.01 e in the median, and by about 0.3 e at most, in perchlorates, where our DFT code's match a calculation with all the electrons."}, "notes": ["A Bader charge is not an oxidation state: in a salt it's usually smaller, and in an alloy it also counts how the atoms share the space.", "Our own script averages the atoms' charges, and gives any maximum of the density on a bond between two like atoms of a non-metal or metalloid to those atoms.", "The remaining notes are on the crystal's structure and ground state.", "In our tests on five chlorides and bromides, the gap in r²SCAN with a U was up to 1.5 eV too narrow. We have tested no fluoride, whose gap may be several eV too narrow.", "r²SCAN+U can choose the wrong magnetic order, or give one to a crystal that really has none."], "structure": {"cell": {"a": 4.116, "c": 16.069}, "sites": [["Ba", "4e", 0, 0, 0.3491], ["Co", "2a", 0, 0, 0], ["F", "4c", 0, 0.5, 0], ["F", "4d", 0, 0.5, 0.25], ["F", "4e", 0, 0, 0.1221]], "relaxed_in": "r²SCAN+U (U = 2.3 eV on Co)", "starting_structure": "a calculated one from the Materials Project"}, "values": {"mean_charges_e": {"Ba": 1.72, "Co": 1.52, "F": -0.83}, "mean_basin_volumes_Å3": {"Ba": 23.2, "Co": 8.8, "F": 13.5}}, "ground_state": {"method": "r²SCAN+U", "program": "our DFT code", "energy_above_hull_meV_per_atom": 7, "magnetic_order": "antiferromagnetic"}, "notes_on_the_results": {"notes": ["The remaining notes are on the crystal's structure and ground state.", "Another structure of this formula, one built by analogy with a form of Ba₂CuF₆, in space group Cmce, lies 5 meV per atom below the crystal."]}, "run_times": {"this_property": ["Our DFT code, r²SCAN+U single point with Bader charges (18 atoms, 160 k-points, spin-polarised): 49 s on 16 vCPUs (Intel Xeon)."]}}